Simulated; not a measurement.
{"formula": "C15H10BrFO", "space_group": "P-1", "property": "effective masses", "method": {"name": "r²SCAN+rVV10 without spin–orbit coupling or phonons, as the bare bands' conductivity masses, averaged over each edge's carriers at 300 K", "program": "The DFT code and BoltzTraP2 26.3.1"}, "notes": ["A carrier's mass is the harmonic mean over directions.", "The distance to the next band is the least at one k-point, among the states within 0.1 eV of the edge.", "A density-of-states mass gives the effective density of states at 300 K, and can lie under the conductivity mass where a band isn't parabolic.", "Values are capped at 50 mₑ. A heavier mass is only rough, and the interpolation's noise can make it far too light.", "Coordinates of k are in the reciprocal axes of the conventional cell.", "The remaining notes are on the crystal's structure and ground state.", "In a crystal of molecules, the gap in r²SCAN+rVV10 was typically 35 to 45% narrower than by G₀W₀ in our tests."], "structure": {"cell": {"a": 5.806, "b": 7.26, "c": 13.895, "alpha": 92.09, "beta": 96.61, "gamma": 92.69}, "sites": [["C", "2i", 0.0067, 0.0651, 0.1713], ["C", "2i", 0.0923, 0.9009, 0.6365], ["C", "2i", 0.1125, 0.0286, 0.3402], ["C", "2i", 0.1642, 0.009, 0.2455], ["C", "2i", 0.1927, 0.5142, 0.2405], ["C", "2i", 0.2034, 0.862, 0.8087], ["C", "2i", 0.2429, 0.5743, 0.1511], ["C", "2i", 0.25, 0.8482, 0.7118], ["C", "2i", 0.3368, 0.7693, 0.9761], ["C", "2i", 0.3583, 0.533, 0.3211], ["C", "2i", 0.3665, 0.3319, 0.7782], ["C", "2i", 0.3726, 0.801, 0.884], ["C", "2i", 0.423, 0.3903, 0.6898], ["C", "2i", 0.4637, 0.6513, 0.1414], ["C", "2i", 0.4731, 0.2846, 0.9535], ["H", "2i", 0.0462, 0.051, 0.0971], ["H", "2i", 0.0228, 0.4527, 0.2482], ["H", "2i", 0.1289, 0.8915, 0.5619], ["H", "2i", 0.1102, 0.5592, 0.0895], ["H", "2i", 0.1666, 0.7817, 1], ["H", "2i", 0.1961, 0.2719, 0.7865], ["H", "2i", 0.3247, 0.9489, 0.2315], ["H", "2i", 0.3182, 0.4891, 0.3912], ["H", "2i", 0.4119, 0.7926, 0.6955], ["H", "2i", 0.4561, 0.2245, 0.1366], ["O", "2i", 0.2687, 0.2759, 0.9695], ["Br", "2i", 0.1971, 0.3701, 0.5786], ["F", "2i", 0.2677, 0.9743, 0.4117]], "relaxed_in": "r²SCAN+rVV10", "starting_structure": "a measured one from the Crystallography Open Database"}, "values": {"electron_mass_mₑ": 4.9, "electron_masses_by_direction_mₑ": {"at 13° from the normal to the ac plane": 1.9, "at 13° from a": 13, "at 2° from the normal to the ab plane": "over 50"}, "electron_density_of_states_mass_mₑ": 5.9, "effective_density_of_conduction_states_at_300_K_per_cm3": 3.6e+20, "conduction_bottom_at": "zone-boundary point k = (−0.5, 0.5, 0.5)", "distance_to_the_next_conduction_band_eV": 0.49, "hole_mass_mₑ": 12, "hole_masses_by_direction_mₑ": {"at 11° from b": 5.6, "at 11° from the normal to the bc plane": 19, "at 6° from c": 47}, "hole_density_of_states_mass_mₑ": 7.7, "effective_density_of_valence_states_at_300_K_per_cm3": 5.3e+20, "valence_top_at": "zone-boundary point k = (−0.5, 0.5, 0.5)", "distance_to_the_next_valence_band_eV": 0.07}, "ground_state": {"method": "r²SCAN+rVV10", "program": "dft", "energy_above_hull_meV_per_atom": 232, "magnetic_order": "none"}, "notes_on_the_results": {"notes": ["Electrons, whose edge lies at the zone-boundary point k = (−0.5, 0.5, 0.5): 1.92 mₑ at 13° from the normal to the ac plane, 12.7 at 13° from a and 120 at 2° from the normal to the ab plane, with a harmonic mean of 4.94. Their density-of-states mass, with all bands and valleys, is 5.89 mₑ. At the edge's own wavevector, the next band lies 0.70 eV higher. Among the states within 0.1 eV of the edge, that vertical distance falls to about 0.49 eV."], "on_the_method": {"known_error": "We have no test on crystals of molecules or on bands as narrow as its electrons' and holes', whose masses depend strongly on the functional, and whose real carriers often hop as small polarons."}}, "run_times": {"this_property": ["r²SCAN+rVV10 single point with band energies, 4 runs (56 atoms, 24 k-points): from 26 s (bands at 283 k-points) to 52 s (bands at 55 k-points) on 16 vCPUs, summing to 2.9 min.", "BoltzTraP2, band interpolation and Boltzmann transport (56 atoms, 7 bands, 310 irreducible k-points): 3 s on 4 vCPUs (AMD EPYC).", "Together these used 46 vCPU-minutes."]}}